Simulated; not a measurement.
{"formula": "Cd(OH)2", "space_group": "P-3m1", "property": "dielectric response", "method": {"name": "r²SCAN perturbation theory for the field, and r²SCAN+rVV10 finite displacements for the vibrations, at 0 K", "program": "dft"}, "notes": ["Harmonic stretches of bonds to H lie several per cent above the real ones.", "Any group that turns in the real crystal, and would add to the static permittivity, is held here in one orientation.", "The indices and the reflectance, at normal incidence, hold well below the gap and above the vibrations, and the polarisability is by Clausius and Mossotti's relation. A single permittivity is a mean over directions, and the single index and the reflectance follow from the mean electronic permittivity. The principal indices are listed lowest first, and the birefringence is their spread.", "Tensors have x along a and y in the plane of a and b, and a Born tensor is that of the atom at its site's listed position, with a row for each direction of the field.", "The listed frequencies are harmonic, at Γ and transverse, with each degenerate set given once. Stability away from Γ wasn't calculated.", "The remaining notes are on the crystal's structure and ground state.", "The gap of an oxide of Zn, Cd, In or tetravalent Sn in r²SCAN+rVV10 is often half the real one."], "structure": {"cell": {"a": 3.502, "c": 4.568}, "sites": [["Cd", "1a", 0, 0, 0], ["O", "2d", "1/3", "2/3", 0.2418], ["H", "2d", "1/3", "2/3", 0.4532]], "relaxed_in": "r²SCAN+rVV10", "starting_structure": "a calculated one from the Materials Project"}, "values": {"static_permittivity": 7.6, "electronic_permittivity": 3.25, "ionic_permittivity": 4.34, "refractive_index": 1.8, "principal_refractive_indices": [1.7, 1.853, 1.853], "birefringence": 0.153, "reflectance_below_the_gap": 0.082, "electronic_polarisability_Å3_per_formula_unit": 4.97, "static_permittivity_tensor": [[8.98, 0, 0], [0, 8.98, 0], [0, 0, 4.82]], "electronic_permittivity_tensor": [[3.43, 0, 0], [0, 3.43, 0], [0, 0, 2.89]], "born_charges_e": [{"site": "Cd", "mean": 2.33, "tensor": [[2.5, 0, 0], [0, 2.5, 0], [0, 0, 1.98]]}, {"site": "O", "mean": -1.53, "tensor": [[-1.61, 0, 0], [0, -1.61, 0], [0, 0, -1.36]]}, {"site": "H", "mean": 0.37, "tensor": [[0.36, 0, 0], [0, 0.36, 0], [0, 0, 0.37]]}], "infrared_active_frequencies_cm-1": [263, 285, 424, 3758], "permittivity_that_each_adds": [2.09, 0.63, 1.61, 0.01], "other_optical_frequencies_cm-1": [250, 396, 797, 3732], "highest_polar_longitudinal_frequency_cm-1": 3776}, "measured": ["Measured: highest zone-centre phonon 3607 cm⁻¹ (powder, infrared absorption).", "Measured: refractive index 1.802 (at 589 nm, in the basal plane).", "Measured: refractive index 1.7 (at 589 nm, along c).", "Measured: refractive index 1.7 (at 589 nm, least principal value)."], "ground_state": {"method": "r²SCAN+rVV10", "program": "dft", "energy_above_hull_meV_per_atom": 0, "magnetic_order": "none"}, "notes_on_the_results": {"notes": ["Of the 4.34 that the ions add to the mean permittivity, 2.09 comes from the vibration at 263 cm⁻¹ (kinetic energy 70% O and 23% Cd), 1.61 from that at 424 cm⁻¹ (92% H) and 0.63 from that at 285 cm⁻¹ (72% O and 23% Cd). The polar vibrations' mean frequency, weighted by what each adds and taken over inverse squares, is 304 cm⁻¹.", "The lowest optical vibration's kinetic energy is 97% O, and the highest one's 94% H.", "The structure's symmetry forbids piezoelectricity."], "on_the_method": {"known_error": "In our tests against measurements, in r²SCAN, electronic permittivities of main-group and closed-shell compounds were typically 4% too high (65 crystals), and static ones under 20 were 4% off (85, mostly measured at room temperature), but no tested crystal was molecular or hydrogen-bonded."}}, "run_times": {"this_property": ["r²SCAN+rVV10 finite-difference Γ-point phonons with their ground state (5 atoms, 384 k-points): 8 s on 16 vCPUs (AMD EPYC).", "r²SCAN DFPT permittivity and Born charges with their ground state (5 atoms, 384 k-points, further k-points of its own for the field's response): 26 s on 4 vCPUs (AMD EPYC).", "Together these used 3.9 vCPU-minutes."]}}